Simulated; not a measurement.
{"formula": "RbDyS2", "space_group": "R-3m", "property": "relaxed structure and formation energy", "method": {"name": "r²SCAN+rVV10", "program": "our DFT code", "known_error": "On compounds with a large volume per atom in our tests, it missed measured formation enthalpies by 0.06 eV per atom and volumes by 1.7% on average. Its competing phases and elements may have used one too. Put on one zero, their energies agreed within 0.13 meV per atom in nine of ten, but about one magnetic run in fifty ended in another state."}, "notes": ["A learned potential took the relaxation's first steps, and DFT finished it. No distortion of lower symmetry was looked for, except any that an order of spins or orbitals brings, so the crystal may be unstable against one.", "The hull is built from a list of measured and predicted phases of these elements, in the same method. Most of those were relaxed by a learned potential and then loosely by DFT, which in a few left the potential's cell as it was.", "Dy is calculated as trivalent, with its 4f electrons held in the core, so their moment and levels are left out. Its PAW file is pslibrary's, regenerated with an added f projector that was set by agreement with VASP.", "The gap in r²SCAN+rVV10 is usually too narrow, but the 4f levels that are left out, above all Pr's and Tb's, can really lie inside a wide gap, and make the real one narrower still."], "caution": "Some of these results are doubtful; see the notes after them.", "values": {"formation_energy_eV_per_atom": -2.178, "energy_above_hull_meV_per_atom": 0, "band_gap_eV": 2.59, "gap_is_direct": false, "least_direct_gap_eV": 3.26, "density_g_per_cm3": 4.83, "volume_Å3_per_atom": 26.84, "magnetic_order_without_4f_moments": "none", "dimensions_of_bonding": 3, "is_polar": false, "nearest_neighbours_Å": {"Dy–S": 2.76, "Rb–S": 3.3}, "neighbours": {"Rb": "6 S at 3.30 Å [RbS₆ octahedron, angles 76 to 104°]", "Dy": "6 S at 2.76 Å [DyS₆ octahedron, angles 86 to 94°]", "S": "3 Dy at 2.76 Å and 3 Rb at 3.30 Å"}, "lowest_mixture_of_other_formulas": [{"formula": "Dy2S3", "space_group": "Pnma", "share_of_atoms": 0.625, "formation_energy_eV_per_atom": -2.436, "structure_is_from": "the Materials Project"}, {"formula": "Rb2S", "space_group": "Fm-3m", "share_of_atoms": 0.375, "formation_energy_eV_per_atom": -1.227, "structure_is_from": "the Materials Project"}], "energy_above_that_mixture_meV_per_atom": -195}, "measured": ["Measured at 293 K: a = 4.060 Å and c = 22.885 Å (European Journal of Solid State and Inorganic Chemistry 33, 213, 1996; COD 4030798). The relaxed volume is 1.4% smaller. In the measured cell, the relaxed fractional coordinates put every atom within 0.01 Å of its measured place.", "Measured: volume 27.22 Å³/atom (293 K, diffraction)."], "structure": {"cell": {"a": 4.036, "c": 22.828}, "sites": [["Rb", "3a", 0, 0, 0], ["Dy", "3b", 0, 0, 0.5], ["S", "6c", 0, 0, 0.2312]], "relaxed_in": "r²SCAN+rVV10", "before_relaxation": {"source": "a measured one from the Crystallography Open Database", "space_group": "R-3m", "cell": {"a": 4.06, "c": 22.885}, "sites": [["Rb", "3a", 0, 0, 0], ["Dy", "3b", 0, 0, 0.5], ["S", "6c", 0, 0, 0.2312]]}}, "notes_on_the_results": {"notes": ["The formation energy is relative to bcc Rb, hcp Dy (with weak ferromagnetic 5d moments in r²SCAN+rVV10; another order or stacking of that metal may lie slightly lower) and orthorhombic S₈.", "Another structure of this formula, one built by analogy with a form of CsDyS₂, in space group P6_3/mmc, lies 1 meV per atom above the crystal, which counts as a tie, and has nearly the same volume.", "The relaxed crystal is itself among the listed phases, one from the Materials Project, and the Materials Project or the COD lists a sample in its space group.", "Formation energies here have false steps from one lanthanide to the next. The energy above the hull mostly cancels these steps. These calculations overstate the lanthanides' contraction. In our r²SCAN tests against measured cells, insulators' volumes were typically 2% too large with Pr or Nd and 1 to 2% too small with Dy to Tm, against 0.5% too large with Y, La or Lu.", "No moments survive from a start with parallel spins.", "The band gap is indirect, from Γ to the zone-boundary point k = (0, 0.5, 1). The least direct gap lies at the zone-boundary point k = (0, 0.5, 1). Here k is in the reciprocal axes of the conventional cell."]}, "run_times": {"relaxation_and_ground_state": ["Our DFT code, r²SCAN+rVV10 single point, 2 runs (4 atoms): 6 s (432 k-points) and 7 s (100 k-points, spin-polarised) on 4 vCPUs (AMD EPYC).", "Our DFT code, r²SCAN+rVV10 relaxation (4 atoms, 100 k-points, 4 steps): 7 s on 4 vCPUs (AMD EPYC).", "Our DFT code, r²SCAN+rVV10 single point with band energies, 2 runs (4 atoms, 100 k-points): 4 s (bands at 8 k-points) and 7 s (bands at 68 k-points) on 4 vCPUs (AMD EPYC).", "Together these used 2.1 vCPU-minutes."]}}